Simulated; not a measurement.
{"formula": "Mg(BF4)2", "space_group": "C2/m", "property": "Bader charges", "method": {"name": "r²SCAN+rVV10, with Bader's analysis of the density", "program": "our DFT code", "known_error": "In our tests on over 100 crystals, our DFT code's and VASP's mean charges of an element differed by 0.01 e in the median, and by about 0.3 e at most, in perchlorates, where our DFT code's match a calculation with all the electrons."}, "notes": ["A Bader charge is not an oxidation state: in a salt it's usually smaller, and in an alloy it also counts how the atoms share the space.", "Our own script averages the atoms' charges, and gives any maximum of the density on a bond between two like atoms of a non-metal or metalloid to those atoms.", "The remaining notes are on the crystal's structure and ground state.", "The gap of a halide in r²SCAN+rVV10 is typically 25 to 35% too narrow, by our tests."], "structure": {"cell": {"a": 9.257, "b": 5.852, "c": 4.64, "beta": 100.54}, "sites": [["Mg", "2a", 0, 0, 0], ["B", "4i", 0.1965, 0, 0.6639], ["F", "4i", 0.1537, 0, 0.3534], ["F", "4i", 0.3435, 0, 0.7425], ["F", "8j", 0.1273, 0.1894, 0.7775]], "relaxed_in": "r²SCAN+rVV10", "starting_structure": "a calculated one from the Alexandria database"}, "values": {"mean_charges_e": {"Mg": 1.81, "B": 2.52, "F": -0.86}, "mean_basin_volumes_Å3": {"Mg": 4.8, "B": 1.0, "F": 14.4}}, "ground_state": {"method": "r²SCAN+rVV10", "program": "our DFT code", "energy_above_hull_meV_per_atom": 62, "magnetic_order": "none"}, "notes_on_the_results": {"notes": ["The remaining notes are on the crystal's structure and ground state.", "The crystal lies 62 meV per atom above another structure of this formula, one built by analogy with a form of BaB₂F₈, in space group P-3m1."]}, "run_times": {"this_property": ["Our DFT code, r²SCAN+rVV10 single point with Bader charges (11 atoms, 324 k-points): 7 s on 16 vCPUs (AMD EPYC)."]}}